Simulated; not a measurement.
{"formula": "V5Se2S2", "space_group": "C2/m", "property": "orbital make-up of the electronic states", "method": {"name": "r²SCAN, with Löwdin's projections of the states", "program": "our DFT code", "known_error": "In our tests on 61 crystals, our DFT code and VASP agreed within 0.05 eV on a centre and 1 point on a share nine times in ten, but another choice of orbitals often changes a share by 10 to 60% of itself, and typically moves a centre by 0.1 eV, or by 0.3 for an early metal's d and 0.7 for a metal's p."}, "notes": ["Our DFT code projects the states on free atoms' orbitals, made orthogonal by Löwdin's method, and our own script averages over energy, so counts and shares are approximate.", "A shell's centre is the mean energy of the middle 80% of its filled states, over all its element's atoms, and its marks are the means around their 10% and 90% points. Its count includes its share of the bonds, so a formally empty shell has one too.", "Energies are from the Fermi level, and states are counted down to −17 eV. A shell may have gaps between its marks, so its centre is a mean and needn't be a level. Weight in a distant band can pull a mark far out, and the centre too.", "Densities of states are of both spins, and are converged to about 5%, except beside narrow peaks and in dips. Those at the Fermi level are averaged over about 0.1 eV, so beside a steep edge they take in its tail.", "The rest of the states lies in shells that aren't named, such as most elements' outer s, or in no orbital, as between the atoms. Most metals' empty p shells aren't projected on, so their neighbours' counts and shares take in part of that weight.", "These states are calculated without spin–orbit coupling, which would split Se 4p.", "The remaining notes are on the crystal's structure and ground state.", "r²SCAN can give a metal moments that are too large, or that the real one lacks, and can choose the wrong order.", "r²SCAN's large moments on V made several metals' volumes over 5% too large in our tests."], "caution": "The crystal's structure or ground state is in some doubt; see the notes after the results.", "values": {"filled_shells": {"V 3d": {"electrons_per_atom": 3.9, "centre_eV": -2.11, "lower_mark_eV": -5.4, "upper_mark_eV": -0.6}, "Se 4p": {"electrons_per_atom": 4.6, "centre_eV": -4.69, "lower_mark_eV": -6.5, "upper_mark_eV": -2.7}, "S 3p": {"electrons_per_atom": 4.7, "centre_eV": -5.28, "lower_mark_eV": -6.8, "upper_mark_eV": -3.2}}, "states_at_the_fermi_level_per_eV_per_atom": 0.062, "mean_states_per_eV_per_atom_in_ranges_from_the_fermi_level": {"−1.5 to 0 eV": 0.68, "−0.3 to 0 eV": 0.12, "0 to 0.3 eV": 0.17, "0 to 1.5 eV": 0.65}, "shares_at_the_fermi_level_percent": {"V 3d": 93, "S 3p": 2, "Se 4p": 2, "the rest": 3}, "states_at_the_fermi_level_per_eV_per_atom_of_its_element": {"V 3d": 0.1, "Se 4p": 0.005, "S 3p": 0.006}}, "structure": {"cell": {"a": 12.967, "b": 3.516, "c": 9.103, "beta": 133.08}, "sites": [["V", "2a", 0, 0, 0], ["V", "4i", 0.3112, 0, 0.6975], ["V", "4i", 0.3813, 0, 0.0777], ["Se", "4i", 0.0626, 0, 0.3463], ["S", "4i", 0.2564, 0, 0.1873]], "relaxed_in": "r²SCAN", "starting_structure": "a calculated one, made by putting other elements into a structure from the Materials Project or the Crystallography Open Database and relaxing it with the learned potential PET-OMat"}, "ground_state": {"method": "r²SCAN", "program": "our DFT code", "energy_above_hull_meV_per_atom": 83, "magnetic_order": "antiferromagnetic"}, "notes_on_the_results": {"notes": ["Within 1.5 eV of the Fermi level the density of states, per eV and atom and averaged over about 0.1 eV, is highest (1.34) at the upper end of that range. Within 1.5 eV of the Fermi level it is lowest (0.057) at +0.05 eV.", "The remaining notes are on the crystal's structure and ground state.", "The ground state's bands, in r²SCAN, touch or overlap only slightly, and that functional can close a real gap."]}, "run_times": {"this_property": ["Our DFT code, r²SCAN single point with density of states (18 atoms, 160 k-points, 1,064-point k-mesh for the density of states, spin-polarised): 3.1 min on 16 vCPUs (AMD EPYC)."]}}